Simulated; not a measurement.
{"formula": "TiN", "space_group": "Fm-3m", "property": "the elastic constants, and the bulk, shear and Young's moduli, in a hybrid", "method": {"name": "small strains in a hybrid, starting from the crystal as relaxed in r²SCANh", "program": "dft", "run_in": "r²SCANh", "as_run": ["The DFT code strained the relaxed crystal in r²SCANh. Its stresses are corrected for a coarse k-mesh by runs of r²SCAN. r²SCAN has next to no gap there, so that correction is rough. With unscreened exchange a metal's shear constants may be further off."], "in_general": "The crystal is strained slightly along each independent direction, in the hybrid that relaxed it and its own magnetic order. Each cell's atoms are relaxed on a coarse k-mesh, and r²SCAN's change of stress on a fine one corrects for that, except in a magnetic or correlated insulator, or where a strain nearly closes r²SCAN's gap. The moduli are Hill's means at 0 K. The DFT code relaxes the crystal and each strained cell's atoms, and gives the stresses. Our own scripts combine them and fit the constants."}, "caution": "Some of these results are doubtful; see the notes after them.", "structure": {"cell": {"a": 4.22}, "sites": [["Ti", "4a", 0, 0, 0], ["N", "4b", 0.5, 0.5, 0.5]], "relaxed_in": "r²SCANh", "starting_structure": "a measured one from the Crystallography Open Database"}, "values": {"bulk_modulus_in_GPa": 309, "shear_modulus_in_GPa": 209, "Young's_modulus_in_GPa": 512}, "notes_on_the_results": {"notes": ["The DFT code strained the relaxed crystal in r²SCANh. Its stresses are corrected for a coarse k-mesh by runs of r²SCAN. r²SCAN has next to no gap there, so that correction is rough. With unscreened exchange a metal's shear constants may be further off.", "Elastic constants in GPa (atoms relaxed under strains of about 2%): C₁₁ = 639, C₁₂ = 144, C₄₄ = 187.", "A polycrystal, by Hill's mean: bulk modulus 309 GPa, shear modulus 209 GPa, Young's modulus 512 GPa, Poisson's ratio 0.22.", "With 3,375 k-points on the coarse mesh in place of 2,197, the bulk and shear moduli are 309 and 209 GPa, and single strains' stiffnesses move by up to 2%.", "Held at the hybrid's lattice and not its own, and with its atoms relaxed, r²SCAN gives a bulk modulus of 309 GPa and a shear modulus of 207 GPa."], "on_the_method": {"caveats": ["With 3,375 k-points on the coarse mesh in place of 2,197, the bulk and shear moduli are 309 and 209 GPa, and single strains' stiffnesses move by up to 2%."]}}, "run_times": {"this_calculation": ["r²SCAN relaxation in a fixed cell for the elastic constants (2 atoms, 27×27×27 k-mesh, 1 step): 9 s on 4 vCPUs (Intel Xeon).", "r²SCAN relaxation in a fixed cell for the elastic constants, 2 runs (2 atoms, 27×27×27 k-mesh, 1 step): 8 to 17 s each on 16 vCPUs.", "r²SCANh relaxation in a fixed cell for the elastic constants, 2 runs (2 atoms, 13×13×13 k-mesh, 1 step): 2.4 to 3.5 min each on 16 vCPUs.", "r²SCAN single point for the elastic constants, 6 runs (2 atoms): from 4 s (13×13×13 k-mesh) to 21 s (27×27×27 k-mesh) on 4 vCPUs (Intel Xeon), summing to 59 s.", "r²SCANh single point for the elastic constants, 2 runs (2 atoms, 15×15×15 k-mesh): 2.6 to 4.4 min each on 16 vCPUs.", "Together these used 3.6 vCPU-hours."]}}